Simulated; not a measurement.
{"series": "Core levels after adsorption of compounds of Y on α-cristobalite SiO₂(101) with 4.9 single silanols per nm²", "what_changes": "the ligands", "about": "These values are gathered from the members' own records, and the series may have further members that aren't given here. A pair of members is compared in the methods that have both. The methods disagree on it if two put it in opposite orders, each by more than any stated margin, and it's otherwise too close to tell if one is within that margin. Signs are counted likewise. A percentage is null where the mean size is within the margin. Agreement between methods doesn't show that they're right.", "quantities": [{"quantity": "Y 3d5/2 binding energy from the clean face's vacuum level, in eV", "methods_and_checks": ["Plane-wave PAW DFT in VASP 6.6.1, as the difference of total energies with and without a core hole, corrected on a surface for the hole's periodic images. Each functional takes the same structure, which r²SCAN+rVV10 in our DFT code relaxed, mostly from a learned potential's proposal. Each element's binding energies are tied to one measured line, so the functionals' agreement on their size shows little, and it's their changes between members that test them. The runs have a frozen core, and on our test molecules r²SCAN's 2p shifts of Al, Si, P and S were on average 6 to 7% larger than all-electron PySCF's, by up to 0.6 eV, and some metals' were off by as large a share or more. A small shift whose initial- and final-state parts nearly cancel can be off by a larger one. A member with unlike atoms of an element gives the sort that its note names. Unless the quantity names an element, that atom can be of another element from one member to the next, as the one that binds comes first. Outside metals each face has its own zero, its vacuum level, so a change of binding energy between faces includes that of their potentials, and spectra wouldn't show it as it stands. Members can differ in their site and coverage, and their own records have the known errors."], "members": [{"member": "YCp3", "note": "3d5/2 of Y in YCp3, bonded to 15 C, and to O of the surface; its sort is unchecked against measurements", "r²SCAN": 162.14, "HSE06": 162.16, "PBEsol": 161.96}, {"member": "Y(MeCp)3", "note": "3d5/2 of Y in Y(MeCp)3, bonded to 15 C, and to O of the surface; its sort is unchecked against measurements", "r²SCAN": 162.03, "HSE06": 162.06, "PBEsol": 161.84}, {"member": "Y(EtCp)3", "note": "3d5/2 of Y in Y(EtCp)3, bonded to 15 C, and to O of the surface; its sort is unchecked against measurements", "r²SCAN": 162.05, "HSE06": 162.09, "PBEsol": 161.86}], "agreement": {"margin": 0.1, "all methods": {"on_each_member's_sign": {"agree": 3, "disagree": 0}, "on_each_pair's_order": {"agree": 0, "disagree": 0, "too_close_to_tell": 3}}, "HSE06 against r²SCAN": {"on_each_member's_sign": {"agree": 3, "disagree": 0}, "on_each_pair's_order": {"agree": 0, "disagree": 0, "too_close_to_tell": 3}, "mean_difference": 0.03, "mean_absolute_difference_as_percent_of_the_mean_size": 0.0, "mean_absolute_difference_in_changes_between_members_as_percent_of_their_mean_size": null}, "PBEsol against r²SCAN": {"on_each_member's_sign": {"agree": 3, "disagree": 0}, "on_each_pair's_order": {"agree": 1, "disagree": 0, "too_close_to_tell": 2}, "mean_difference": -0.187, "mean_absolute_difference_as_percent_of_the_mean_size": 0.1, "mean_absolute_difference_in_changes_between_members_as_percent_of_their_mean_size": null}}}, {"quantity": "shift of the named atom's line from the free molecule's, in eV", "methods_and_checks": ["Plane-wave PAW DFT in VASP 6.6.1, as the difference of total energies with and without a core hole, corrected on a surface for the hole's periodic images. Each functional takes the same structure, which r²SCAN+rVV10 in our DFT code relaxed, mostly from a learned potential's proposal. Each element's binding energies are tied to one measured line, so the functionals' agreement on their size shows little, and it's their changes between members that test them. The runs have a frozen core, and on our test molecules r²SCAN's 2p shifts of Al, Si, P and S were on average 6 to 7% larger than all-electron PySCF's, by up to 0.6 eV, and some metals' were off by as large a share or more. A small shift whose initial- and final-state parts nearly cancel can be off by a larger one. A member with unlike atoms of an element gives the sort that its note names. Unless the quantity names an element, that atom can be of another element from one member to the next, as the one that binds comes first. Outside metals each face has its own zero, its vacuum level, so a change of binding energy between faces includes that of their potentials, and spectra wouldn't show it as it stands. Members can differ in their site and coverage, and their own records have the known errors."], "members": [{"member": "YCp3", "note": "3d5/2 of Y in YCp3, bonded to 15 C, and to O of the surface; counted from free YCp3's Y bonded to 15 C; its sort is unchecked against measurements", "r²SCAN": -0.53, "HSE06": -0.51, "PBEsol": -0.58}, {"member": "Y(MeCp)3", "note": "3d5/2 of Y in Y(MeCp)3, bonded to 15 C, and to O of the surface; counted from free Y(MeCp)3's Y bonded to 15 C; its sort is unchecked against measurements", "r²SCAN": -0.33, "HSE06": -0.3, "PBEsol": -0.38}, {"member": "Y(EtCp)3", "note": "3d5/2 of Y in Y(EtCp)3, bonded to 15 C, and to O of the surface; counted from free Y(EtCp)3's Y bonded to 15 C; its sort is unchecked against measurements", "r²SCAN": -0.25, "HSE06": -0.23, "PBEsol": -0.32}], "agreement": {"margin": 0.1, "all methods": {"on_each_member's_sign": {"agree": 3, "disagree": 0}, "on_each_pair's_order": {"agree": 2, "disagree": 0, "too_close_to_tell": 1}}, "HSE06 against r²SCAN": {"on_each_member's_sign": {"agree": 3, "disagree": 0}, "on_each_pair's_order": {"agree": 2, "disagree": 0, "too_close_to_tell": 1}, "mean_difference": 0.0233, "mean_absolute_difference_as_percent_of_the_mean_size": 6.3, "mean_absolute_difference_in_changes_between_members_as_percent_of_their_mean_size": 3.6}, "PBEsol against r²SCAN": {"on_each_member's_sign": {"agree": 3, "disagree": 0}, "on_each_pair's_order": {"agree": 2, "disagree": 0, "too_close_to_tell": 1}, "mean_difference": -0.0567, "mean_absolute_difference_as_percent_of_the_mean_size": 15.3, "mean_absolute_difference_in_changes_between_members_as_percent_of_their_mean_size": 7.1}}}, {"quantity": "C 1s binding energy from the clean face's vacuum level, in eV", "methods_and_checks": ["Plane-wave PAW DFT in VASP 6.6.1, as the difference of total energies with and without a core hole, corrected on a surface for the hole's periodic images. Each functional takes the same structure, which r²SCAN+rVV10 in our DFT code relaxed, mostly from a learned potential's proposal. Each element's binding energies are tied to one measured line, so the functionals' agreement on their size shows little, and it's their changes between members that test them. The runs have a frozen core, and on our test molecules r²SCAN's 2p shifts of Al, Si, P and S were on average 6 to 7% larger than all-electron PySCF's, by up to 0.6 eV, and some metals' were off by as large a share or more. A small shift whose initial- and final-state parts nearly cancel can be off by a larger one. A member with unlike atoms of an element gives the sort that its note names. Unless the quantity names an element, that atom can be of another element from one member to the next, as the one that binds comes first. Outside metals each face has its own zero, its vacuum level, so a change of binding energy between faces includes that of their potentials, and spectra wouldn't show it as it stands. Members can differ in their site and coverage, and their own records have the known errors."], "members": [{"member": "YCp3", "note": "1s of C in YCp3, bonded to H, 2 C and Y; its sort is unchecked against measurements", "r²SCAN": 289.11, "HSE06": 289.15, "PBEsol": 289.2}, {"member": "Y(MeCp)3", "note": "1s of C in Y(MeCp)3, bonded to H, 2 C and Y; its sort is unchecked against measurements", "r²SCAN": 288.95, "HSE06": 289.0, "PBEsol": 289.04}, {"member": "Y(EtCp)3", "note": "1s of C in Y(EtCp)3, bonded to H, 2 C and Y; its sort is unchecked against measurements", "r²SCAN": 288.9, "HSE06": 288.94, "PBEsol": 288.98}], "agreement": {"margin": 0.1, "all methods": {"on_each_member's_sign": {"agree": 3, "disagree": 0}, "on_each_pair's_order": {"agree": 2, "disagree": 0, "too_close_to_tell": 1}}, "HSE06 against r²SCAN": {"on_each_member's_sign": {"agree": 3, "disagree": 0}, "on_each_pair's_order": {"agree": 2, "disagree": 0, "too_close_to_tell": 1}, "mean_difference": 0.0433, "mean_absolute_difference_as_percent_of_the_mean_size": 0.0, "mean_absolute_difference_in_changes_between_members_as_percent_of_their_mean_size": 4.8}, "PBEsol against r²SCAN": {"on_each_member's_sign": {"agree": 3, "disagree": 0}, "on_each_pair's_order": {"agree": 2, "disagree": 0, "too_close_to_tell": 1}, "mean_difference": 0.0867, "mean_absolute_difference_as_percent_of_the_mean_size": 0.0, "mean_absolute_difference_in_changes_between_members_as_percent_of_their_mean_size": 4.8}}}, {"quantity": "shift from the substrate's own line, of a surface atom that the species has changed, in eV", "methods_and_checks": ["Plane-wave PAW DFT in VASP 6.6.1, as the difference of total energies with and without a core hole, corrected on a surface for the hole's periodic images. Each functional takes the same structure, which r²SCAN+rVV10 in our DFT code relaxed, mostly from a learned potential's proposal. Each element's binding energies are tied to one measured line, so the functionals' agreement on their size shows little, and it's their changes between members that test them. The runs have a frozen core, and on our test molecules r²SCAN's 2p shifts of Al, Si, P and S were on average 6 to 7% larger than all-electron PySCF's, by up to 0.6 eV, and some metals' were off by as large a share or more. A small shift whose initial- and final-state parts nearly cancel can be off by a larger one. A member with unlike atoms of an element gives the sort that its note names. Unless the quantity names an element, that atom can be of another element from one member to the next, as the one that binds comes first. Outside metals each face has its own zero, its vacuum level, so a change of binding energy between faces includes that of their potentials, and spectra wouldn't show it as it stands. Members can differ in their site and coverage, and their own records have the known errors."], "members": [{"member": "YCp3", "note": "1s of surface O bonded to H and Si, and to Y of the species; its sort is unchecked against measurements", "r²SCAN": 0.76, "HSE06": 0.76, "PBEsol": 0.7}, {"member": "Y(MeCp)3", "note": "1s of surface O bonded to H and Si, and to Y of the species; its sort is unchecked against measurements", "r²SCAN": 0.67, "HSE06": 0.67, "PBEsol": 0.62}, {"member": "Y(EtCp)3", "note": "1s of surface O bonded to H and Si, and to Y of the species; its sort is unchecked against measurements", "r²SCAN": 0.64, "HSE06": 0.64, "PBEsol": 0.58}], "agreement": {"margin": 0.1, "all methods": {"on_each_member's_sign": {"agree": 3, "disagree": 0}, "on_each_pair's_order": {"agree": 1, "disagree": 0, "too_close_to_tell": 2}}, "HSE06 against r²SCAN": {"on_each_member's_sign": {"agree": 3, "disagree": 0}, "on_each_pair's_order": {"agree": 1, "disagree": 0, "too_close_to_tell": 2}, "mean_difference": 0.0, "mean_absolute_difference_as_percent_of_the_mean_size": 0.0, "mean_absolute_difference_in_changes_between_members_as_percent_of_their_mean_size": null}, "PBEsol against r²SCAN": {"on_each_member's_sign": {"agree": 3, "disagree": 0}, "on_each_pair's_order": {"agree": 1, "disagree": 0, "too_close_to_tell": 2}, "mean_difference": -0.0567, "mean_absolute_difference_as_percent_of_the_mean_size": 8.2, "mean_absolute_difference_in_changes_between_members_as_percent_of_their_mean_size": null}}}]}